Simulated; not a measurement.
{"formula": "SrFe2P2", "space_group": "I4/mmm", "property": "magnetic ground state among collinear orders", "method": {"name": "r²SCAN", "program": "dft", "known_error": "On metals of V to Ni other than oxides and halides in our tests, it told rightly whether a magnet has a net moment or is an antiferromagnet in 82 of 96, made strong magnets' net moments 14% too large on average, and gave moments to 13 of 22 that have no magnetic order."}, "notes": ["The moments are spins alone, and a site's is that within a sphere whose radius is about 0.4 of its atom's shortest bond.", "In square sheets of Fe in tetrahedra, r²SCAN gives moments that are too large, and often a gap. Real crystals with such sheets are mostly metals, with smaller moments or, as in FeSe and LiFeAs, no magnetic order.", "r²SCAN can give a metal moments that are too large, or that the real one lacks, and can choose the wrong order."], "caution": "Some of these results are doubtful; see the notes after them.", "values": {"magnetic_order": "antiferromagnetic", "kind_of_order_is_decided_in_this_method": true, "net_moment_μB_per_formula_unit": 0.0, "site_moments_μB": {"Fe": [2.43, -2.43]}, "list_of_orders": [{"order": "the ground state's order (spins opposed in half of the Fe–Fe pairs at 2.72 Å and all at 5.99 Å)", "energy_meV_per_magnetic_atom": -296}, {"order": "spins opposed in half of the Fe–Fe pairs at 2.72 Å and none at 5.99 Å", "energy_meV_per_magnetic_atom": -286}, {"order": "spins opposed in all of the Fe–Fe pairs at 2.72 Å and all at 5.99 Å", "energy_meV_per_magnetic_atom": -140}, {"order": "spins opposed in all of the Fe–Fe pairs at 2.72 Å and none at 5.99 Å", "energy_meV_per_magnetic_atom": -115}, {"order": "parallel spins", "energy_meV_per_magnetic_atom": 0}]}, "structure": {"cell": {"a": 3.846, "c": 11.981}, "sites": [["Sr", "2a", 0, 0, 0], ["Fe", "4d", 0, 0.5, 0.25], ["P", "4e", 0, 0, 0.3536]], "relaxed_in": "r²SCAN", "starting_structure": "a calculated one from the Materials Project"}, "ground_state": {"method": "r²SCAN", "program": "dft", "energy_above_hull_meV_per_atom": 0}, "notes_on_the_results": {"notes": ["By their coarse meshes of k-points, the list's energies can be several meV off.", "Spins are opposed in half of the Fe–Fe pairs at 2.72 Å and in all at 3.85 Å.", "This is the lowest state found from 22 collinear starts. The list's distances and energies, per Fe, are from rougher runs with fewer k-points, on one structure close to the final one. With the two compared states relaxed and with the full k-points, this state lies 169 meV per Fe below the state without moments. The list leaves out further states, from +5.9 up.", "In its magnetic order, a distortion strains the crystal by up to 1.6%, which is averaged out in the structure that is given."]}}